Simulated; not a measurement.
{"formula": "Ca8Rh2Cu", "space_group": "Cm", "property": "electric field gradients and quadrupole couplings", "method": {"name": "r²SCAN", "program": "dft", "known_error": "In our tests on 74 crystals, 83 quadrupole couplings of various elements lay typically 10% from the measured ones, and within 25% four times in five, though small ones can be far off."}, "notes": ["The gradients are for atoms at rest. Vzz is the tensor's principal value of largest size. A coupling is the size of eQVzz/h, for the isotope's tabulated quadrupole moment Q (Stone, IAEA, INDC(NDS)-0833, 2021). A site's number counts its element's sites in the structure's order."], "caution": "Some of these results are doubtful; see the notes after them.", "structure": {"cell": {"a": 8.767, "b": 12.888, "c": 6.1, "beta": 106.85}, "sites": [["Ca", "2a", 0, 0, 0], ["Ca", "2a", 0.2595, 0, 0.594], ["Ca", "4b", 0.1251, 0.277, 0.7889], ["Ca", "4b", 0.3319, 0.3645, 0.3784], ["Ca", "4b", 0.4235, 0.1362, 0.1914], ["Rh", "4b", 0.1304, 0.1863, 0.2947], ["Cu", "2a", 0.6245, 0, 0.968]], "relaxed_in": "r²SCAN", "starting_structure": "a calculated one from the Alexandria database"}, "values": {"sites": {"Ca1": {"Vzz_1e21_V_per_m2": -1.71, "asymmetry": 0.95, "isotope": "43Ca", "quadrupole_coupling_size_MHz": 1.68, "highest_NQR_line_MHz": 0.326}, "Ca2": {"Vzz_1e21_V_per_m2": 2.52, "asymmetry": 0.38, "isotope": "43Ca", "quadrupole_coupling_size_MHz": 2.49, "highest_NQR_line_MHz": 0.525}, "Ca3": {"Vzz_1e21_V_per_m2": -2.83, "asymmetry": 0.64, "isotope": "43Ca", "quadrupole_coupling_size_MHz": 2.8, "highest_NQR_line_MHz": 0.573}, "Ca4": {"Vzz_1e21_V_per_m2": -1.61, "asymmetry": 0.63, "isotope": "43Ca", "quadrupole_coupling_size_MHz": 1.59, "highest_NQR_line_MHz": 0.326}, "Ca5": {"Vzz_1e21_V_per_m2": 2.9, "asymmetry": 0.47, "isotope": "43Ca", "quadrupole_coupling_size_MHz": 2.86, "highest_NQR_line_MHz": 0.599}, "Rh": {"Vzz_1e21_V_per_m2": -5.58, "asymmetry": 0.18}, "Cu": {"Vzz_1e21_V_per_m2": 2.03, "asymmetry": 0.65, "Vzz_axis": "along b", "isotope": "63Cu", "quadrupole_coupling_size_MHz": 10.8, "highest_NQR_line_MHz": 5.76}}}, "ground_state": {"method": "r²SCAN", "program": "dft", "energy_above_hull_meV_per_atom": 77, "magnetic_order": "none"}, "notes_on_the_results": {"notes": ["By Löwdin's projections, Cu's d orbitals hold 9.80 electrons, and dxy + dx²−y² − (dxz + dyz)/2 − dz² is +0.01, with z along the axis of Vzz. These counts move charge from anions to cations, so they compare only between sites with like neighbours, and to about 0.03 electron. A positive imbalance makes Vzz more positive, but uneven p orbitals, which aren't counted, often outweigh it.", "At Ca1, Ca2, Ca3, Ca4, Ca5 and Rh, a coarser mesh of k-points may change the gradient by up to a quarter, or by 0.04 × 10²¹ V/m² where it is small.", "Where the asymmetry is near 1, Vzz's sign and axis say little."]}, "run_times": {"this_property": ["r²SCAN single point with electric field gradients, 2 runs (11 atoms): 25 s (288 k-points) and 45 s (640 k-points) on 16 vCPUs (AMD EPYC).", "r²SCAN single point (11 atoms, 288 k-points): 39 s on 16 vCPUs (AMD EPYC).", "Together these used 29 vCPU-minutes."]}}